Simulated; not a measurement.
{"formula": "Li4CuO3", "space_group": "Cc", "property": "effective masses", "method": {"name": "r²SCAN without spin–orbit coupling or phonons, as the bare bands' conductivity masses, averaged over each edge's carriers at 300 K", "program": "The DFT code and BoltzTraP2 26.3.1"}, "notes": ["A carrier's mass is the harmonic mean over directions.", "The distance to the next band is the least at one k-point, among the states within 0.1 eV of the edge.", "The masses are averaged over magnetic domains.", "The moments are held in their order, which a real crystal may have lost at 300 K. Another order, even of nearly the same energy, can halve or double a heavy mass.", "Values are capped at 50 mₑ. A heavier mass is only rough, and the interpolation's noise can make it far too light.", "The remaining notes are on the crystal's structure and ground state.", "r²SCAN can choose the wrong magnetic order, or give one to a crystal that really has none."], "caution": "Some of these results are doubtful; see the notes after them.", "values": {"electron_mass_mₑ": 49, "electron_masses_by_direction_mₑ": {"along b": 36, "at 6° from [101]": 37, "at 17° from [10−1]": "over 50"}, "electron_density_of_states_mass_mₑ": 19, "effective_density_of_conduction_states_at_300_K_per_cm3": 2.1e+21, "distance_to_the_next_conduction_band_of_its_spin_eV": 0.01, "hole_mass_mₑ": 4.0, "hole_masses_by_direction_mₑ": {"at 5° from the normal to the bc plane": 1.9, "along b": 6.0, "at 5° from c": 20}, "hole_density_of_states_mass_mₑ": 6.4, "effective_density_of_valence_states_at_300_K_per_cm3": 4.1e+20, "distance_to_the_next_valence_band_of_its_spin_eV": 0.0}, "structure": {"cell": {"a": 9.964, "b": 4.94, "c": 6.757, "beta": 111.01}, "sites": [["Li", "4a", 0, 0.1388, 0], ["Li", "4a", 0.1117, 0.3492, 0.7128], ["Li", "4a", 0.1834, 0.216, 0.4093], ["Li", "4a", 0.2535, 0.3457, 0.0975], ["Cu", "4a", 0.3689, 0.1245, 0.8212], ["O", "4a", 0.0513, 0.493, 0.9321], ["O", "4a", 0.1831, 0.0035, 0.663], ["O", "4a", 0.3182, 0.4786, 0.8725]], "relaxed_in": "r²SCAN", "starting_structure": "a calculated one from the Alexandria database"}, "ground_state": {"method": "r²SCAN", "program": "dft", "energy_above_hull_meV_per_atom": 75, "magnetic_order": "antiferromagnetic"}, "notes_on_the_results": {"notes": ["Electrons: 36.3 mₑ along b, 36.7 at 6° from [101] and 160 at 17° from [10−1], with a harmonic mean of 49.1. Their density-of-states mass, with all bands and valleys, is 19.0 mₑ. At the edge's own wavevector, the next band of its spin lies 0.10 eV higher. Among the states within 0.1 eV of the edge, that vertical distance falls to about 0.01 eV.", "The gap of these bands, 1.15 eV, is well under HSE06's, 3.14, but HSE06 can overstate the gaps of such compounds, so either may be the nearer.", "The magnetic cell is twice as large as the crystal's primitive cell. That folds the bands, so the next band can be the same one, brought from another wavevector.", "The remaining notes are on the crystal's structure and ground state.", "Without a U, the gap in r²SCAN of a compound with moments on an open d shell can be several times too narrow."], "on_the_method": {"known_error": "We have no test on magnets or on bands as narrow as its electrons' and holes', whose masses depend strongly on the functional, and whose real carriers often hop as small polarons."}}, "run_times": {"this_property": ["r²SCAN single point with band energies, 6 runs (32 atoms, 144 k-points, spin-polarised): from 39 s (bands at 1 k-point) to 3.9 min (bands at 299 k-points) on 16 vCPUs, summing to 13 min.", "BoltzTraP2, band interpolation and Boltzmann transport (32 atoms, 16 bands, 406 irreducible k-points): 19 s on 4 vCPUs (AMD EPYC).", "Together these used 3.5 vCPU-hours."]}}